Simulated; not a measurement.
{"formula": "ZnGa2Se4", "space_group": "I-4", "property": "Raman spectrum", "method": {"name": "harmonic modes at Γ, from force constants, Born charges and Raman tensors by perturbation theory in r²SCAN, with Placzek's formula for a powder's areas at 532 nm and 300 K, off resonance", "program": "The DFT code, with our own scripts for the modes, their symmetries and their areas", "known_error": "In our tests on 40 insulators, half of 110 measured Raman lines were met within 1.4%, and nine in ten within 7%; the line of largest area was the one that is measured strongest in 8 of 10 crystals (whose spectra we took from memory), and no efficiency was set against a measured one."}, "notes": ["Strongest means of largest area. Widths aren't calculated, and a narrow line may stand taller.", "Only a few kinds of bond are examined in naming a mode's motion, so it may also stretch others.", "Stability away from Γ wasn't calculated.", "The remaining notes are on the crystal's structure and ground state.", "The gap in r²SCAN is typically 20 to 30% too narrow, by our tests."], "caution": "Some of these results are doubtful; see the notes after them.", "structure": {"cell": {"a": 5.569, "c": 10.929}, "sites": [["Zn", "2a", 0, 0, 0], ["Ga", "2b", 0, 0, 0.5], ["Ga", "2c", 0, 0.5, 0.25], ["Se", "8g", 0.2362, 0.257, 0.6322]], "relaxed_in": "r²SCAN", "starting_structure": "a calculated one from the Materials Project"}, "values": {"lines_allowed_by_symmetry": 13, "strongest_line_cm-1": 142, "strongest_line_percent_of_area": 55, "strongest_line_efficiency_1e-9_per_cm_per_sr": 2400, "total_efficiency_1e-9_per_cm_per_sr": 4400, "lines": [{"frequency_cm-1": 82, "symmetry": "E", "area_percent_of_strongest": 18, "kinetic_energy_and_motion": "Se 59%, Zn 24%, Ga 17%"}, {"frequency_cm-1": 92, "symmetry": "B", "area_percent_of_strongest": 1, "kinetic_energy_and_motion": "Zn 40%, Se 33%, Ga 27%"}, {"frequency_cm-1": 106, "symmetry": "E", "area_percent_of_strongest": 16, "kinetic_energy_and_motion": "Se 50%, Ga 40%"}, {"frequency_cm-1": 127, "symmetry": "B", "area_percent_of_strongest": 6, "kinetic_energy_and_motion": "Se 64%, Ga 35%"}, {"frequency_cm-1": 142, "symmetry": "A", "area_percent_of_strongest": 100, "kinetic_energy_and_motion": "Se 100%"}, {"frequency_cm-1": 186, "symmetry": "A", "area_percent_of_strongest": 24, "kinetic_energy_and_motion": "Se 100%"}, {"frequency_cm-1": 193, "symmetry": "E", "area_percent_of_strongest": 4, "kinetic_energy_and_motion": "Zn 53%, Se 44%; stretches Zn–Se"}, {"frequency_cm-1": 205, "symmetry": "A", "area_percent_of_strongest": "<1", "kinetic_energy_and_motion": "Se 100%; stretches Ga–Se"}, {"frequency_cm-1": 217, "symmetry": "B", "area_percent_of_strongest": 2, "kinetic_energy_and_motion": "Se 52%, Zn 45%; stretches Zn–Se"}, {"frequency_cm-1": 227, "symmetry": "B", "area_percent_of_strongest": 3, "kinetic_energy_and_motion": "Se 50%, Ga 48%; stretches Ga–Se"}, {"frequency_cm-1": 234, "symmetry": "E", "area_percent_of_strongest": 3, "kinetic_energy_and_motion": "Ga 52%, Se 48%; stretches Ga–Se"}, {"frequency_cm-1": 248, "symmetry": "E", "area_percent_of_strongest": 1, "kinetic_energy_and_motion": "Ga 62%, Se 38%; stretches Ga–Se"}, {"frequency_cm-1": 254, "symmetry": "B", "area_percent_of_strongest": "<1", "kinetic_energy_and_motion": "Ga 59%, Se 40%; stretches Ga–Se"}], "optical_modes_by_where_symmetry_allows_them": {"Raman": "3A", "Raman and infrared": "5B + 5E"}, "mean_electronic_permittivity": 6.73}, "measured": ["The measured highest Raman-active phonon that isn't an LO mode is 259 cm⁻¹, at room temperature, by Raman scattering, on a single crystal (Vilaplana et al., Journal of Applied Physics, 2013).", "A measured frequency includes anharmonicity, which a harmonic one leaves out, and a mode that the measurement doesn't see can lie higher."], "ground_state": {"method": "r²SCAN", "program": "dft", "energy_above_hull_meV_per_atom": 0, "magnetic_order": "none"}, "notes_on_the_results": {"notes": ["In the vibration at 142 cm⁻¹, with the largest move of an atom taken as 0.1 Å, the first-order changes of length include +0.03 to +0.04 Å for Ga–Se (2.42 Å long) and +0.04 Å for Zn–Se (2.47 Å long).", "With a least direct gap of only 2.04 eV in r²SCAN, the Raman strengths are rough, and in our test a gap of 1.2 eV gave ZnO the wrong strongest line. They grow fast as a gap narrows, so any error in the gap shows in them, and a laser of 2.33 eV that is near the real gap, or above it, gives other strengths, by resonance.", "Polar modes are given at their transverse frequencies, with only the Raman area that is scattered within about 15 cm⁻¹ of those. Their longitudinal and oblique waves scatter at other frequencies, up to 273 cm⁻¹, and are left out of the lines, the total and the shares."]}, "run_times": {"this_property": ["r²SCAN DFPT Γ-point phonons, permittivity and Born charges with their ground state (7 atoms, 5×5×5 k-mesh, further k-points of its own for the field's response): 41 s on 16 vCPUs (AMD EPYC).", "r²SCAN DFPT Raman tensors and χ⁽²⁾ with their ground state (7 atoms, 4×4×4 k-mesh, 7×7×7 k-mesh for the density and further k-points of its own for the field's response): 3.3 min on 16 vCPUs (AMD EPYC).", "Together these used 64 vCPU-minutes."]}}